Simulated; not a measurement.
{"formula": "Ti4FeRu3", "space_group": "Pmmm", "property": "relaxed structure and formation energy", "method": {"name": "r²SCAN", "program": "dft", "known_error": "On magnetic metals in our tests, it missed measured formation enthalpies by 0.08 eV per atom and volumes by 2% on average. Its competing phases and elements may have used any of our builds. Put on one zero, their energies agreed within 0.13 meV per atom in nine of ten, but about one magnetic run in fifty ended in another state."}, "notes": ["A learned potential took the relaxation's first steps, and DFT finished it. No distortion of lower symmetry was looked for, except any that an order of spins or orbitals brings, so the crystal may be unstable against one.", "The hull is built from a list of measured and predicted phases of these elements, in the same method. Most of those were relaxed by a learned potential and then loosely by DFT, which in a few left the potential's cell as it was.", "In our tests the cohesive energies of 22 transition metals missed by 0.4 eV per atom on average, and a compound carries its elements' errors in proportion.", "The states at the Fermi level are averaged over about 0.1 eV.", "A label such as Ti1 counts that element's sites, in the structure's order.", "The formation energy is relative to ω-Ti (lower in r²SCAN than its usual form), ferromagnetic bcc Fe and hcp Ru.", "Our list of phases has no other structure of this formula, so none was compared.", "r²SCAN puts the magnetic metals Cr, Fe and Co too low in energy beside many of their compounds, so one that has been made can seem unstable, most of all where that element is among its competing phases. In our tests, the formation energies of CoSb, Co₂P, Zr₂Co, HfCo₂, FeGe, FeSi and Cr₃Si lay about 0.1 to 0.2 eV per atom above measured ones, but those of Pt's alloys with Cr or Fe (CrPt₃, FePt, FePt₃ and Fe₃Pt) lay about as far below.", "A non-collinear magnetic order, of which none was calculated, may be lower.", "r²SCAN can give a metal moments that are too large, or that the real one lacks, and can choose the wrong order."], "values": {"formation_energy_eV_per_atom": -0.675, "energy_above_hull_meV_per_atom": 11, "cohesive_energy_eV_per_atom": 5.96, "band_gap_eV": 0.0, "states_at_fermi_level_per_eV_per_atom": 0.25, "unenhanced_sommerfeld_coefficient_mJ_per_K2_per_mol_of_atoms": 0.59, "density_g_per_cm3": 8.11, "volume_Å3_per_atom": 14.08, "magnetic_order": "antiferromagnetic", "kind_of_order_is_decided_in_this_method": true, "net_moment_μB_per_formula_unit": 0.0, "dimensions_of_bonding": 3, "is_polar": false, "nearest_neighbours_Å": {"Ti–Fe": 2.59, "Ti–Ru": 2.62}, "neighbours": {"Ti1": "4 Ru at 2.62 Å, 4 Fe at 2.64 Å and 6 Ti (4 at 3.00 and 2 at 3.05 Å)", "Ti2": "8 Ru (4 at 2.64 and 4 at 2.65 Å) and 6 Ti (2 at 3.05 and 4 at 3.08 Å)", "Ti3": "2 Fe at 2.59 Å, 6 Ru (4 at 2.64 and 2 at 2.68 Å) and 6 Ti (2 at 3.00, 2 at 3.05 and 2 at 3.08 Å)", "Fe": "8 Ti (4 at 2.59 and 4 at 2.64 Å), 4 Ru at 3.02 Å and 2 Fe at 3.05 Å", "Ru1": "8 Ti (4 at 2.64 and 4 at 2.68 Å) and 6 Ru at 3.05 Å", "Ru2": "8 Ti (2 at 2.62, 4 at 2.64 and 2 at 2.65 Å), 2 Fe at 3.02 Å and 4 Ru at 3.05 Å"}, "lowest_mixture_of_other_formulas": [{"formula": "TiRu", "space_group": "Pm-3m", "share_of_atoms": 0.75, "formation_energy_eV_per_atom": -0.839, "structure_is_from": "the Materials Project"}, {"formula": "TiFe", "space_group": "Pm-3m", "share_of_atoms": 0.25, "formation_energy_eV_per_atom": -0.228, "structure_is_from": "the Materials Project"}], "energy_above_that_mixture_meV_per_atom": 11}, "structure": {"cell": {"a": 3.054, "b": 4.299, "c": 8.582}, "sites": [["Ti", "1a", 0, 0, 0], ["Ti", "1c", 0, 0, 0.5], ["Ti", "2r", 0, 0.5, 0.2433], ["Fe", "1f", 0.5, 0.5, 0], ["Ru", "1h", 0.5, 0.5, 0.5], ["Ru", "2s", 0.5, 0, 0.2475]], "relaxed_in": "r²SCAN", "before_relaxation": {"source": "a calculated one from the Alexandria database", "space_group": "Pmmm", "cell": {"a": 3.056, "b": 4.326, "c": 8.63}, "sites": [["Ti", "1a", 0, 0, 0], ["Ti", "1c", 0, 0, 0.5], ["Ti", "2r", 0, 0.5, 0.2431], ["Fe", "1f", 0.5, 0.5, 0], ["Ru", "1h", 0.5, 0.5, 0.5], ["Ru", "2s", 0.5, 0, 0.247]]}}, "notes_on_the_results": {"notes": ["Its electrons could fill whole bands, but these overlap the next by at least 1.52 eV."]}, "run_times": {"relaxation_and_ground_state": ["The learned potential PET-OMat, first guess at the structure, which DFT may not use (8 atoms): 8 s on 4 vCPUs (AMD EPYC).", "r²SCAN single point, 8 runs (8 atoms): from 12 s (420 k-points, light settings) to 24 s (480 k-points, spin-polarised, light settings) on 4 vCPUs (AMD EPYC), summing to 2.7 min.", "r²SCAN single point, 16 runs (spin-polarised): from 14 s (16 atoms, 224 k-points, light settings) to 71 s (32 atoms, 112 k-points, light settings) on 16 vCPUs, summing to 7.3 min.", "r²SCAN relaxation, 6 runs (spin-polarised): from 18 s (8 atoms, 288 k-points, 7 steps) to 47 s (16 atoms, 352 k-points, 4 steps) on 16 vCPUs (AMD EPYC), summing to 2.8 min.", "r²SCAN single point (32 atoms, 128 k-points, spin-polarised, light settings): 88 s on 16 vCPUs (AMD EPYC).", "r²SCAN single point, 3 runs (8 atoms, spin-polarised, light settings): from 47 s (324 k-points) to 57 s (360 k-points) on 4 vCPUs (AMD EPYC), summing to 2.6 min.", "r²SCAN single point with band energies (16 atoms, 352 k-points, bands at 210 k-points, spin-polarised): 67 s on 16 vCPUs (AMD EPYC).", "Together these used 3.7 vCPU-hours."]}}